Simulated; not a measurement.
{"formula": "CuAuO2", "space_group": "I4_122", "property": "Bader charges", "method": {"name": "r²SCAN, with Bader's analysis of the density", "program": "our DFT code", "known_error": "In our tests on over 100 crystals, our DFT code's and VASP's mean charges of an element differed by 0.01 e in the median, and by about 0.3 e at most, in perchlorates, where our DFT code's match a calculation with all the electrons."}, "notes": ["A Bader charge is not an oxidation state: in a salt it's usually smaller, and in an alloy it also counts how the atoms share the space.", "Our own script averages the atoms' charges, and gives any maximum of the density on a bond between two like atoms of a non-metal or metalloid to those atoms.", "Electrons between the atoms, as in an electride, count as an atom's unless the density has a maximum there.", "The values leave out spin–orbit coupling.", "The remaining notes are on the crystal's structure and ground state.", "r²SCAN binds monovalent Cu in oxides too weakly against divalent Cu and the metal, by about 0.1 eV for each Cu atom in our test against measurement. So it makes Cu₂O unstable against CuO and Cu, though the real one is stable.", "Without a U, r²SCAN can turn an insulating oxide or halide with moments into a metal.", "r²SCAN can give a metal moments that are too large, or that the real one lacks, and can choose the wrong order."], "caution": "The crystal's structure or ground state is in some doubt; see the notes after the results.", "values": {"mean_charges_e": {"Cu": 1.01, "Au": 0.88, "O": -0.94}, "mean_basin_volumes_Å3": {"Cu": 11.1, "Au": 18.6, "O": 10.7}}, "structure": {"cell": {"a": 4.386, "c": 10.628}, "sites": [["Cu", "4a", 0, 0, 0], ["Au", "4b", 0, 0, 0.5], ["O", "8f", 0.2273, 0.25, 0.125]], "relaxed_in": "r²SCAN", "starting_structure": "a calculated one from the Alexandria database"}, "ground_state": {"method": "r²SCAN", "program": "our DFT code", "energy_above_hull_meV_per_atom": 152, "magnetic_order": "ferrimagnetic", "kind_of_order_is_decided_in_this_method": false}, "notes_on_the_results": {"notes": ["The remaining notes are on the crystal's structure and ground state.", "The crystal lies 152 meV per atom above another structure of this formula, one built by analogy with a form of AgCuO₂, in space group P6_3/mmc."]}, "run_times": {"this_property": ["Our DFT code, r²SCAN single point with Bader charges (8 atoms, 1,024 k-points, spin-polarised): 1.8 min on 4 vCPUs (Intel Xeon)."]}}